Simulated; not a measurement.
{"formula": "Y2Ir5GeB2", "space_group": "P4/mbm", "property": "Bader charges", "method": {"name": "r²SCAN, with Bader's analysis of the density", "program": "our DFT code", "known_error": "In our tests on over 100 crystals, our DFT code's and VASP's mean charges of an element differed by 0.01 e in the median, and by about 0.3 e at most, in perchlorates, where our DFT code's match a calculation with all the electrons."}, "notes": ["Sites are numbered by element in the order of the structure's list, and are given only where an element's atoms differ by 0.05 e or more.", "A Bader charge is not an oxidation state: in a salt it's usually smaller, and in an alloy it also counts how the atoms share the space.", "Our own script averages the atoms' charges, and gives any maximum of the density on a bond between two like atoms of a non-metal or metalloid to those atoms.", "Electrons between the atoms, as in an electride, count as an atom's unless the density has a maximum there.", "The values leave out spin–orbit coupling."], "values": {"mean_charges_e": {"Y": 1.75, "Ir": -0.75, "Ge": 0.33, "B": -0.04}, "charges_of_unlike_sites_e": {"Ir1": -0.66, "Ir2": -0.78}, "mean_basin_volumes_Å3": {"Y": 12.2, "Ir": 18.2, "Ge": 13.7, "B": 7.3}}, "structure": {"cell": {"a": 9.42, "c": 3.242}, "sites": [["Y", "4g", 0.1766, 0.6766, 0], ["Ir", "2c", 0, 0.5, 0.5], ["Ir", "8j", 0.069, 0.2185, 0.5], ["Ge", "2a", 0, 0, 0], ["B", "4g", 0.3784, 0.8784, 0]], "relaxed_in": "r²SCAN", "starting_structure": "a calculated one from the Alexandria database"}, "ground_state": {"method": "r²SCAN", "program": "our DFT code", "energy_above_hull_meV_per_atom": 78, "magnetic_order": "none"}, "run_times": {"this_property": ["Our DFT code, r²SCAN single point with Bader charges (20 atoms, 324 k-points): 45 s on 16 vCPUs (Intel Xeon)."]}}